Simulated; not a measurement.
{"title": "SbH₃(g) → SbH₂* + H*, at two bonded surface atoms (bare Si and bare Si) on otherwise H-covered Si(110)", "sort": "dissociative adsorption", "process": "epitaxy on Si from the vapour, or its doping, pretreatment or contamination", "equation": "SbH₃(g) → SbH₂* + H*", "surface": "H-covered Si(110): unreconstructed. Each dangling bond bears H, except at the reacting site. The site is two bonded surface atoms (Si and Si), which are bare. What it costs to uncover a site isn't counted. In the equation, * marks a group on the surface.", "molecules": ["stibine"], "series": [{"series": "dissociative adsorption, as the reaction changes (crystal: Si; face: (110); cover of the other sites: H; at two bonded surface atoms (bare Si and bare Si))", "what_changes": "the reaction", "here": "SbH₃(g) → SbH₂* + H*"}, {"series": "dissociative adsorption, as the face changes (reaction: SbH₃(g) → SbH₂* + H*; crystal: Si; cover of the other sites: H)", "what_changes": "the face", "here": "(110), at two bonded surface atoms (bare Si and bare Si)"}, {"series": "dissociative adsorption, as the crystal changes (reaction: SbH₃(g) → SbH₂* + H*; face: (110); cover of the other sites: H; site: two bonded surface atoms)", "what_changes": "the crystal", "here": "Si, at two bonded surface atoms (bare Si and bare Si)"}, {"series": "dissociative adsorption, as the site changes (reaction: SbH₃(g) → SbH₂* + H*; crystal: Si; face: (110); cover of the other sites: H)", "what_changes": "the site", "here": "at two bonded surface atoms (bare Si and bare Si)"}], "method": {"slab": "The slab has 5 atomic layers, and was built at the bulk's r²SCAN+rVV10 lattice constants. Its lowest layer is held, as is the underside's ending of H. The top's reconstruction and cover were chosen, and weren't tested against others. For this record DFT relaxed all but the 24 held atoms of the slab's 82 (Si₆₀H₂₂), in a periodic cell of 11.53 by 10.87 Å at 90° (1.25 nm²) that is 25 Å high.", "dft": "Plane-wave PAW DFT in our DFT code, with a cutoff of 510 eV (around which the plane waves fade out), a 2×2 mesh of k-points shifted from Γ by 0.5 and 0.5 of a step, Gaussian smearing of 0.02 eV and a dipole correction. Each gas is one molecule in a box, at the same cutoff. Structures were converged on r²SCAN+rVV10's own forces, to 0.03 eV/Å unless a doubt says otherwise, by our optimiser, in which a learned potential only chooses the next point. Each energy is then a single point with a search for lower electronic states, magnetic ones included. The values in HSE06-D3(BJ), rev-vdW-DF2 and RPBE are such single points on r²SCAN+rVV10's structures, and not those methods' own minima or saddles. RPBE has no dispersion term, so can put a state that dispersion binds, as it does a large adsorbed molecule, far too high.", "search": "Paths were searched with the potential PET-MAD (PET-MAD-S 1.6, learned from r²SCAN without spin), with D3(BJ) added. From 2 choices of reacting atoms it relaxed 112 poses with the bonds half made, tried to climb from 18 of them to saddles, and drove the bonds from 10 other starts, and found 12 paths, repeats included. 6 of the lowest paths were then tried in DFT. The record gives one that runs downhill from the gas if there is one, and otherwise the lowest, preferring those without side reactions. Each saddle has a negative curvature in DFT, and was followed down on both sides. A lower path, or another reaction altogether, may exist. Any barrier between the gas and the path's start wasn't searched for in DFT.", "clusters": "A value “on a cluster” is the slab's in HSE06-D3(BJ), plus the named method's less HSE06-D3(BJ)'s on H15SbSi6, which is cut from each structure around the reacting atoms, with H on its 10 cut bonds. A gas is its own cluster. Those runs are our DFT code's, all-electron and scalar-relativistic, with the functionals in x2c-TZVPPall with added diffuse functions, and with no counterpoise correction. CCSD(T) is on restricted Hartree–Fock orbitals, with a frozen core and frozen natural orbitals, in x2c-TZVPPall, and MP2 adds the step to x2c-QZVPPall with diffuse functions, without extrapolating. Whatever the cluster leaves out, such as most of a molecule's binding by dispersion, stays the hybrid's. As a test of the cut, the change from r²SCAN+rVV10 to HSE06-D3(BJ) in the barrier differs by 0.04 eV between cluster and slab, or 33% of that value.", "zero_point_terms": "They are harmonic, from the vibrations of 12 atoms at and around the reacting bonds, with all the others held. Each is for r²SCAN+rVV10's own states, and needn't suit a method whose value is between others.", "warnings": "The optimiser's points go through the program's interface for dynamics, which can warn of a trajectory's energy whenever the search jumps to an unrelated structure. A real change of electronic state at a given structure shows against its single point, and is then listed as a doubt."}, "known_errors": ["This sort of step missed our check against measurements. Against 3 measured activation energies of hydrides' and HCl's sticking on Si(001) and Ge(001), with zero-point terms added and the lowest of our mechanisms for each, r²SCAN+rVV10 was off by 0.33 eV on average (98% of their mean size), and too low in each. On the same structures the error was 0.26 eV (77%) in HSE06-D3(BJ), 0.21 eV (62%) in rev-vdW-DF2, 0.19 eV (57%) in RPBE. An apparent activation energy of sticking is only a rough measure of the saddle's energy from the gas.", "In 94 random steps of this kind, a second search with two to four times the tries found a path more than 0.1 eV lower, or one with no barrier, in 6, where barriers averaged 1.0 eV. Six slower ones hadn't ended, and neither search can find a mechanism that wasn't among its routes.", "On our structures, mostly of non-metals, VASP's single points repeated 133 of r²SCAN+rVV10's barriers to 0.008 eV on average (1% of their mean size), and 159 reaction energies to 0.012 eV (1%). A finer k-mesh moved such values by under 0.01 eV on average (under 1%), and by 0.17 eV at most.", "Energies are electronic ones, extrapolated to no smearing, with no zero-point, thermal or entropy terms and no spin–orbit coupling. They hold for this slab and coverage, and the slab's size wasn't varied for this case."], "reacting_bonds": {"site_and_mechanism": "SbH₂ goes to a surface Si atom and H to the other", "bonds_to_form": ["Sb83–Si2", "H84–Si5"], "bonds_to_break": ["Sb83–H84"]}, "outcome": "One saddle was found on the path.", "values": [{"quantity": "barrier", "definition": "The energy of the saddle less that of the path's start.", "eV": {"r²SCAN+rVV10": 0.12, "CCSD(T) on a cluster": 0.21, "HSE06-D3(BJ)": 0.16, "rev-vdW-DF2": 0.14, "RPBE": 0.08, "ωB97M-V on a cluster": 0.26}, "agreement": "The slab's 3 methods with dispersion span 0.04 eV, or 33% of r²SCAN+rVV10's value.", "zero_point_term_to_add_eV": {"r²SCAN+rVV10": -0.01}}, {"quantity": "saddle's energy from the gas", "definition": "The energy of the saddle less that of the reactants apart. It's negative where the saddle lies below the gas's level.", "eV": {"r²SCAN+rVV10": -0.42, "CCSD(T) on a cluster": -0.32, "HSE06-D3(BJ)": -0.52, "rev-vdW-DF2": -0.35, "RPBE": 0.09, "ωB97M-V on a cluster": -0.32}, "agreement": "The slab's 3 methods with dispersion agree on the sign, and span 0.17 eV, or 40% of r²SCAN+rVV10's value. RPBE, without dispersion, has the opposite sign to r²SCAN+rVV10.", "zero_point_term_to_add_eV": {"r²SCAN+rVV10": 0.03}}, {"quantity": "reverse barrier", "definition": "The energy of the saddle less that of the path's end.", "eV": {"r²SCAN+rVV10": 2.36, "CCSD(T) on a cluster": 2.56, "HSE06-D3(BJ)": 2.4, "rev-vdW-DF2": 2.18, "RPBE": 2.11, "ωB97M-V on a cluster": 2.54}, "agreement": "The slab's 3 methods with dispersion span 0.22 eV, or 9% of r²SCAN+rVV10's value.", "zero_point_term_to_add_eV": {"r²SCAN+rVV10": -0.06}}, {"quantity": "adsorption energy", "definition": "The energy of the path's start less that of the reactants apart. It's negative where the gas binds, before it reacts. Only places near the reacting sites were searched.", "eV": {"r²SCAN+rVV10": -0.53, "CCSD(T) on a cluster": -0.53, "HSE06-D3(BJ)": -0.68, "rev-vdW-DF2": -0.5, "RPBE": 0.01, "ωB97M-V on a cluster": -0.58}, "agreement": "The slab's 3 methods with dispersion agree on the sign, and span 0.18 eV, or 34% of r²SCAN+rVV10's value.", "zero_point_term_to_add_eV": {"r²SCAN+rVV10": 0.04}}, {"quantity": "reaction energy", "definition": "The energy of the path's end less that of the reactants apart. It's negative where the step releases energy. The product is the minimum in which this path ends, and may not be the lowest.", "eV": {"r²SCAN+rVV10": -2.78, "CCSD(T) on a cluster": -2.88, "HSE06-D3(BJ)": -2.93, "rev-vdW-DF2": -2.53, "RPBE": -2.01, "ωB97M-V on a cluster": -2.86}, "agreement": "The slab's 3 methods with dispersion agree on the sign, and span 0.40 eV, or 14% of r²SCAN+rVV10's value. RPBE, without dispersion, has the same sign as r²SCAN+rVV10.", "zero_point_term_to_add_eV": {"r²SCAN+rVV10": 0.09}}], "rate_constants": {"about": "log₁₀ of rates in s⁻¹ over one saddle at one site, by harmonic transition-state theory. Each takes its method's energies, and r²SCAN+rVV10's quantum vibrations of the atoms that the zero-point terms cover, with those under 50 cm⁻¹ raised to that. The spread is that of the methods with dispersion. It isn't the whole error, since tunnelling, other paths, anharmonic motion and the other atoms' entropy are left out. None is given where a barrier is too low for the theory, or from a molecule that the method binds by under 3kT. They haven't been checked against measurements, and aren't rates of growth or etching.", "tables": [{"of": "From the gas over the saddle. It's for a free site and an ideal gas at 1 Torr, and holds while adsorbed molecules mostly desorb again. None is given where they would mostly fill the site.", "rates": [{"celsius": 400, "log10_per_second": {"r²SCAN+rVV10": 4.4, "CCSD(T) on a cluster": 3.6, "HSE06-D3(BJ)": null, "rev-vdW-DF2": 3.9, "RPBE": 0.5, "ωB97M-V on a cluster": 3.6}}, {"celsius": 600, "log10_per_second": {"r²SCAN+rVV10": 3.8, "CCSD(T) on a cluster": 3.3, "HSE06-D3(BJ)": 4.4, "rev-vdW-DF2": 3.5, "RPBE": 0.9, "ωB97M-V on a cluster": 3.3}, "spread_in_decades": 1.1}, {"celsius": 800, "log10_per_second": {"r²SCAN+rVV10": 3.5, "CCSD(T) on a cluster": 3.1, "HSE06-D3(BJ)": 4.0, "rev-vdW-DF2": 3.2, "RPBE": 1.1, "ωB97M-V on a cluster": 3.1}, "spread_in_decades": 0.9}, {"celsius": 1000, "log10_per_second": {"r²SCAN+rVV10": 3.4, "CCSD(T) on a cluster": 3.0, "HSE06-D3(BJ)": 3.8, "rev-vdW-DF2": 3.1, "RPBE": 1.3, "ωB97M-V on a cluster": 3.0}, "spread_in_decades": 0.8}]}, {"of": "From the path's start over the saddle. The molecule can desorb instead, so this doesn't rank gases by how readily they react.", "rates": [{"celsius": 400, "log10_per_second": {"r²SCAN+rVV10": 11.4, "CCSD(T) on a cluster": 10.7, "HSE06-D3(BJ)": 11.1, "rev-vdW-DF2": 11.2, "RPBE": null, "ωB97M-V on a cluster": 10.3}, "spread_in_decades": 1.1}, {"celsius": 600, "log10_per_second": {"r²SCAN+rVV10": 11.6, "CCSD(T) on a cluster": 11.0, "HSE06-D3(BJ)": 11.3, "rev-vdW-DF2": 11.4, "RPBE": null, "ωB97M-V on a cluster": 10.8}, "spread_in_decades": 0.8}, {"celsius": 800, "log10_per_second": {"r²SCAN+rVV10": 11.7, "CCSD(T) on a cluster": 11.3, "HSE06-D3(BJ)": 11.5, "rev-vdW-DF2": 11.6, "RPBE": null, "ωB97M-V on a cluster": 11.0}, "spread_in_decades": 0.7}, {"celsius": 1000, "log10_per_second": {"r²SCAN+rVV10": 11.8, "CCSD(T) on a cluster": 11.4, "HSE06-D3(BJ)": 11.6, "rev-vdW-DF2": 11.7, "RPBE": null, "ωB97M-V on a cluster": 11.2}, "spread_in_decades": 0.6}]}, {"of": "Backwards from the path's end over the saddle.", "rates": [{"celsius": 400, "log10_per_second": {"r²SCAN+rVV10": -4.7, "CCSD(T) on a cluster": -6.2, "HSE06-D3(BJ)": -5.0, "rev-vdW-DF2": -3.3, "RPBE": -2.8, "ωB97M-V on a cluster": -6.0}, "spread_in_decades": 2.9}, {"celsius": 600, "log10_per_second": {"r²SCAN+rVV10": -0.7, "CCSD(T) on a cluster": -1.9, "HSE06-D3(BJ)": -0.9, "rev-vdW-DF2": 0.4, "RPBE": 0.8, "ωB97M-V on a cluster": -1.7}, "spread_in_decades": 2.3}, {"celsius": 800, "log10_per_second": {"r²SCAN+rVV10": 1.8, "CCSD(T) on a cluster": 0.9, "HSE06-D3(BJ)": 1.6, "rev-vdW-DF2": 2.7, "RPBE": 3.0, "ωB97M-V on a cluster": 1.0}, "spread_in_decades": 1.8}, {"celsius": 1000, "log10_per_second": {"r²SCAN+rVV10": 3.5, "CCSD(T) on a cluster": 2.7, "HSE06-D3(BJ)": 3.4, "rev-vdW-DF2": 4.3, "RPBE": 4.5, "ωB97M-V on a cluster": 2.8}, "spread_in_decades": 1.6}]}]}, "notes": ["HSE06-D3(BJ)'s values, and those on a cluster that build on them, are less sure, since the program warned of the saddle (dispersion reference change)."], "states": {"about": "All of these are r²SCAN+rVV10's, unless a key names another method. An atom's number is its place in the cell, and a bonded neighbour is any atom within about 1.3 times the sum of the covalent radii, which at a saddle can be a mere contact. Energies count from the surface before the step, with any arriving gas far away. An imaginary wavenumber is from DFT's curvature along a direction that the optimiser's model gave, so its size is a lower limit. Stiff vibrations are the harmonic ones above 1300 cm⁻¹, of the atoms around the reacting bonds alone. Bader's charges are left out where their basins were doubtful, and on a slab with covalent bonds between like atoms, where their signs can mislead. Löwdin's are on another scale, and are too positive by the electrons that their orbitals miss, as their mean shows. A slab's gap and edges are those of the whole thin slab at its k-points, surface states and underside included, so they aren't the material's own. Those points omit Γ, so they can overstate even the slab's gap, and serve only to compare states. Where a molecule has no bound empty level, its LUMO is a state of its box. The dipole is the whole cell's, and is positive where its positive end is on top.", "in_order": [{"state": "the surface before the step", "is": "a minimum", "stiff_vibrations_per_cm": [2136, 2160], "bonded_neighbours_Å": {"Si2": "Si5 2.28, Si4 2.37, Si14 2.41", "Si5": "Si2 2.28, Si17 2.32, Si3 2.34"}, "loewdin_charges_e": {"Si2": -0.14, "Si5": 0.22, "mean of all atoms": 0.04}, "gap_eV": {"r²SCAN+rVV10": 1.0, "HSE06-D3(BJ)": 1.41}, "band_edges_from_the_vacuum_eV": {"r²SCAN+rVV10": {"highest_filled": -5.14, "lowest_empty": -4.15}, "HSE06-D3(BJ)": {"highest_filled": -5.35, "lowest_empty": -3.94}}, "dipole_e_Å": -0.07}, {"state": "the arriving gas", "is": "a molecule of SbH₃", "lengths_Å": {"Sb83–H84": 1.71}, "stiff_vibrations_per_cm": [1952, 1958, 1958], "bonded_neighbours_Å": {"Sb83": "H86 1.71, H85 1.71, H84 1.71", "H84": "Sb83 1.71"}, "loewdin_charges_e": {"Sb83": 0.31, "H84": -0.06, "mean of all atoms": 0.04}, "homo_lumo_gap_eV": {"r²SCAN+rVV10": 6.06, "HSE06-D3(BJ)": 6.45}}, {"state": "the path's start", "is": "a minimum", "energy_eV": -0.53, "lengths_Å": {"Sb83–Si2": 3.6, "H84–Si5": 1.77, "Sb83–H84": 1.82}, "stiff_vibrations_per_cm": [1469, 1884, 1950, 2116, 2148], "bonded_neighbours_Å": {"Si2": "Si5 2.33, Si4 2.38, Si14 2.38", "Si5": "H84 1.77, Si2 2.33, Si17 2.35, Si3 2.35, Sb83 3.18", "Sb83": "H85 1.71, H86 1.73, H84 1.82, Si5 3.18", "H84": "Si5 1.77, Sb83 1.82"}, "loewdin_charges_e": {"Si2": -0.24, "Si5": 0.21, "Sb83": 0.54, "H84": -0.06, "mean of all atoms": 0.04}, "gap_eV": {"r²SCAN+rVV10": 1.12, "HSE06-D3(BJ)": 1.55}, "dipole_e_Å": 0.31, "other_bonds_since_the_reactants": "Si5–Sb83 formed"}, {"state": "the saddle", "is": "a saddle", "energy_eV": -0.42, "lengths_Å": {"Sb83–Si2": 3.11, "H84–Si5": 1.62, "Sb83–H84": 1.96}, "angles_deg": {"H84–Sb83–Si2": 70, "Sb83–H84–Si5": 118}, "imaginary_wavenumber_per_cm": 95, "stiff_vibrations_per_cm": [1567, 1771, 1954, 2115, 2150], "bonded_neighbours_Å": {"Si2": "Si5 2.33, Si4 2.36, Si14 2.37, Sb83 3.11", "Si5": "H84 1.62, Si2 2.33, Si17 2.34, Si3 2.35, Sb83 3.07", "Sb83": "H85 1.71, H86 1.75, H84 1.96, Si5 3.07, Si2 3.11", "H84": "Si5 1.62, Sb83 1.96"}, "loewdin_charges_e": {"Si2": -0.25, "Si5": 0.21, "Sb83": 0.58, "H84": -0.07, "mean of all atoms": 0.04}, "gap_eV": {"r²SCAN+rVV10": 0.9, "HSE06-D3(BJ)": 1.29}, "dipole_e_Å": 0.29}, {"state": "the path's end", "is": "a minimum", "energy_eV": -2.78, "lengths_Å": {"Sb83–Si2": 2.62, "H84–Si5": 1.49, "Sb83–H84": 4.08}, "stiff_vibrations_per_cm": [1912, 1926, 2147, 2150, 2152], "bonded_neighbours_Å": {"Si2": "Si5 2.34, Si4 2.34, Si14 2.36, Sb83 2.62", "Si5": "H84 1.49, Si2 2.34, Si17 2.34, Si3 2.35", "Sb83": "H85 1.71, H86 1.72, Si2 2.62", "H84": "Si5 1.49"}, "loewdin_charges_e": {"Si2": 0.01, "Si5": 0.14, "Sb83": 0.24, "H84": -0.05, "mean of all atoms": 0.04}, "gap_eV": {"r²SCAN+rVV10": 2.04, "HSE06-D3(BJ)": 2.47}, "dipole_e_Å": 0.0}]}, "structures": {"about": "Positions in Å of the reacting groups and the atoms that hold them, with the vacuum along +z. The slab is periodic in its plane, so two bonded atoms may be printed a cell apart. The minima and saddles are r²SCAN+rVV10's.", "the path's start": "Si2 3.79 1.13 15.18; Si3 7.68 1.35 14.83; Si4 2.00 2.66 14.86; Si5 5.62 2.45 14.59; Si14 3.86 0.05 13.06; Si17 5.75 4.12 12.94; Sb83 5.13 3.49 17.55; H84 5.78 3.67 15.87; H85 6.31 2.29 17.86; H86 6.26 4.72 18.01", "the saddle": "Si2 3.82 1.20 15.09; Si3 7.69 1.36 14.84; Si4 1.99 2.67 14.85; Si5 5.67 2.55 14.65; Si14 3.83 0.01 13.04; Si17 5.77 4.14 12.93; Sb83 4.85 2.71 17.61; H84 5.72 3.44 16.00; H85 6.01 1.49 17.90; H86 6.05 3.89 18.11", "the path's end": "Si2 3.85 1.39 14.91; Si3 7.68 1.37 14.88; Si4 1.93 2.72 14.86; Si5 5.77 2.73 14.87; Si14 3.84 0.00 13.01; Si17 5.77 4.09 12.96; Sb83 3.85 0.18 17.23; H84 5.76 3.59 16.08; H85 5.44 0.74 17.55; H86 3.19 1.61 17.92"}, "run_times": ["relaxations with the learned potential PET-MAD and D3(BJ) (82 atoms): 29 s on 8 vCPUs (AMD EPYC).", "search for the step's paths with the learned potential PET-MAD and D3(BJ) (86 atoms): 1,550 s on 16 vCPUs (AMD EPYC).", "r²SCAN+rVV10 relaxation in our DFT code, with the learned potential PET-MAD choosing the steps, 4 runs (82 to 86 atoms): 37 to 80 s each on 16 vCPUs (AMD EPYC).", "r²SCAN+rVV10 single point in our DFT code, with a search for lower electronic states, 7 runs (82 to 86 atoms): 50 to 115 s each on 16 vCPUs (AMD EPYC).", "r²SCAN+rVV10 relaxation of a molecule in our DFT code, with the learned potential PET-MAD choosing the steps (4 atoms): 17 s on 8 vCPUs (AMD EPYC).", "r²SCAN+rVV10 single point of a molecule in our DFT code, with a search for lower electronic states (4 atoms): 16 s on 8 vCPUs (AMD EPYC).", "r²SCAN+rVV10 search for saddles and their ends in our DFT code, with the learned potential PET-MAD choosing the steps (86 atoms): 1,033 s on 16 vCPUs (AMD EPYC).", "rev-vdW-DF2 single point of a molecule in our DFT code, with a search for lower electronic states (4 atoms): 13 s on 8 vCPUs (AMD EPYC).", "RPBE single point of a molecule in our DFT code, with a search for lower electronic states (4 atoms): 8 s on 8 vCPUs (AMD EPYC).", "HSE06-D3(BJ) single point of a molecule in our DFT code, with a search for lower electronic states (4 atoms): 15 s on 8 vCPUs (AMD EPYC).", "rev-vdW-DF2 single point in our DFT code, with a search for lower electronic states (82 atoms): 43 s on 16 vCPUs (AMD EPYC).", "RPBE single point in our DFT code, with a search for lower electronic states (82 atoms): 32 s on 16 vCPUs (AMD EPYC).", "HSE06-D3(BJ) single point in our DFT code, with a search for lower electronic states (82 atoms): 18 s on one H200.", "rev-vdW-DF2 single points on 3 structures in our DFT code, with a search for lower electronic states (86 atoms): 235 s on 16 vCPUs (AMD EPYC).", "RPBE single points on 3 structures in our DFT code, with a search for lower electronic states (86 atoms): 267 s on 16 vCPUs (AMD EPYC).", "HSE06-D3(BJ) single points on 3 structures in our DFT code, with a search for lower electronic states (86 atoms): 43 s on one H200.", "r²SCAN+rVV10 force constants by finite differences in our DFT code, 4 runs (82 to 86 atoms): 259 to 627 s each on 16 vCPUs (AMD EPYC).", "r²SCAN+rVV10 force constants by finite differences in our DFT code (4 atoms): 52 s on 8 vCPUs (AMD EPYC).", "single points of a molecule or a capped cluster in HSE06-D3(BJ), ωB97M-V, r²SCAN+rVV10, in a triple-zeta basis, in our DFT code, 5 runs (4 to 22 atoms): 6 to 78 s each on 8 vCPUs (AMD EPYC, Intel Xeon).", "CCSD(T) of a molecule or a capped cluster in a triple-zeta basis, with MP2 in a quadruple-zeta one, in our DFT code, 4 runs (18 to 22 atoms): 45 to 338 s each on 16 vCPUs (AMD EPYC, Intel Xeon).", "CCSD(T) of a molecule or a capped cluster in a triple-zeta basis, with MP2 in a quadruple-zeta one, in our DFT code (4 atoms): 7 s on 8 vCPUs (AMD EPYC)."]}